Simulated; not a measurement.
{"formula": "MgGa6Sn2", "space_group": "C2/m", "property": "plasma frequency and Fermi velocity", "method": {"name": "r²SCAN", "program": "The DFT code and BoltzTraP2 26.3.1", "known_error": "In our tests on 28 metals, its plasma frequencies missed the measured ones by 13% in the median and were mostly too high, most of all in the magnets Fe and FeSn, at 1.7 and 2.6 times the measured."}, "notes": ["BoltzTraP2 interpolated the bands from 6860 irreducible k-points. The sums over the Fermi surface are at 300 K, without spin–orbit coupling. The plasma frequency is Drude's, unscreened. All electrons are taken to have one mean free path λ, which isn't calculated. Correlations that make electrons heavier are left out.", "The remaining notes are on the crystal's structure and ground state.", "r²SCAN puts grey tin, the reference for Sn, about 0.1 eV per atom too far below white tin, the metal (against the real difference in Mehl et al., arXiv:2010.07168). So a metal's formation energy can be about 0.1 eV too high for each Sn atom, as our fit to measured intermetallics also finds, with a wide scatter. That changes its energy above the hull only where elemental Sn is a competing phase."], "caution": "The crystal's structure or ground state is in some doubt; see the notes after the results.", "values": {"plasma_frequency_eV": 7.64, "rms_fermi_velocity_1e5_m_per_s": 11.1, "resistivity_times_mean_free_path_1e-16_ohm_m2": 9.9, "lowest_plasma_frequency_eV": 7.04, "highest_plasma_frequency_eV": 8.31, "resistivity_times_mean_free_path_along_best_axis_1e-16_ohm_m2": 8.65, "resistivity_times_mean_free_path_along_worst_axis_1e-16_ohm_m2": 11.3}, "structure": {"cell": {"a": 11.883, "b": 3.955, "c": 8.862, "beta": 118.09}, "sites": [["Mg", "2a", 0, 0, 0], ["Ga", "4i", 0.0365, 0, 0.7008], ["Ga", "4i", 0.334, 0, 0.0535], ["Ga", "4i", 0.3654, 0, 0.4098], ["Sn", "4i", 0.3378, 0, 0.7143]], "relaxed_in": "r²SCAN", "starting_structure": "a calculated one from the Alexandria database"}, "ground_state": {"method": "r²SCAN", "program": "dft", "energy_above_hull_meV_per_atom": 139, "magnetic_order": "none"}, "notes_on_the_results": {"notes": ["The plasma frequency is 8.31 eV along b, 7.52 at 9° from a and 7.04 at 9° from the normal to the ab plane, with a root mean square of 7.64. On their own k-mesh, these sums have 0.37 states per eV and atom at the Fermi level.", "The resistivity times λ is 8.65 × 10⁻¹⁶ Ω m² along b, 10.1 at 15° from a and 11.3 at 15° from the normal to the ab plane, with a harmonic mean of 9.90.", "The remaining notes are on the crystal's structure and ground state.", "Started from a learned potential's guess instead, DFT relaxes the crystal into another form, with space group C2/m and 20.76 Å³ per atom, which is 5 meV per atom lower."]}, "run_times": {"this_property": ["r²SCAN single point with band energies, 11 runs (9 atoms, 240 k-points): from 11 s (bands at 124 k-points) to 2.2 min (bands at 2,286 k-points) on 16 vCPUs, summing to 8.4 min.", "BoltzTraP2, band interpolation and Boltzmann transport, 4 runs (9 atoms, 7 bands): from 14 s (850 irreducible k-points) to 32 s (2,378 irreducible k-points) on 4 vCPUs (AMD EPYC), summing to 77 s.", "BoltzTraP2, band interpolation and Boltzmann transport (9 atoms, 7 bands, 6,860 irreducible k-points): 2.1 min on 32 vCPUs (Intel Xeon).", "Together these used 3.5 vCPU-hours."]}}